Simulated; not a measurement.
{"formula": "Fr2NaYbI6", "space_group": "Fm-3m", "property": "Bader charges", "method": {"name": "r²SCAN+rVV10, with Bader's analysis of the density", "program": "our DFT code", "known_error": "In our tests on over 100 crystals, our DFT code's and VASP's mean charges of an element differed by 0.01 e in the median, and by about 0.3 e at most, in perchlorates, where our DFT code's match a calculation with all the electrons."}, "notes": ["A Bader charge is not an oxidation state: in a salt it's usually smaller, and in an alloy it also counts how the atoms share the space.", "Our own script averages the atoms' charges, and gives any maximum of the density on a bond between two like atoms of a non-metal or metalloid to those atoms.", "Electrons between the atoms, as in an electride, count as an atom's unless the density has a maximum there.", "The values leave out spin–orbit coupling.", "The remaining notes are on the crystal's structure and ground state.", "Nearly all the compounds of Fr from which the hull is built are copies of like elements' compounds, so a missing competing phase is likelier than usual.", "r²SCAN binds trivalent Yb too weakly, by about 0.6 eV for each Yb atom beyond its usual error, and divalent YbCl₂ by 0.4, in our tests against measurement. It also puts Yb's filled 4f levels too high, which narrows the gap of a compound of divalent Yb or closes it.", "r²SCAN+rVV10 can give a metal moments that are too large, or that the real one lacks, and can choose the wrong order."], "caution": "The crystal's structure or ground state is in some doubt; see the notes after the results.", "structure": {"cell": {"a": 12.088}, "sites": [["Fr", "8c", 0.25, 0.25, 0.25], ["Na", "4a", 0, 0, 0], ["Yb", "4b", 0.5, 0.5, 0.5], ["I", "24e", 0.2535, 0, 0]], "relaxed_in": "r²SCAN+rVV10", "starting_structure": "a guess, made by putting other elements into another crystal's structure, with its cell estimated from like compounds, by learned potentials and a fit to DFT's volumes"}, "values": {"mean_charges_e": {"Fr": 0.86, "Na": 0.86, "Yb": 1.78, "I": -0.73}, "mean_basin_volumes_Å3": {"Fr": 47.9, "Na": 9.3, "Yb": 15.7, "I": 53.2}}, "ground_state": {"method": "r²SCAN+rVV10", "program": "our DFT code", "energy_above_hull_meV_per_atom": 5, "magnetic_order": "antiferromagnetic", "kind_of_order_is_decided_in_this_method": false}, "notes_on_the_results": {"notes": ["The remaining notes are on the crystal's structure and ground state.", "The magnetic order is undecided, since the lowest states are too close to rank with confidence. The spins lie 8.5 Å or more apart and hardly couple, so they would be paramagnetic at all but the lowest temperatures.", "A distortion to a lower symmetry strains the crystal by up to 1.2%, which is averaged out in the structure that is given.", "With an open 4f shell on Yb, the crystal may really have a gap: in our tests r²SCAN left none in NaYbS₂, to which HSE06 gave 2.2 eV."]}, "run_times": {"this_property": ["Our DFT code, r²SCAN+rVV10 single point with Bader charges (20 atoms, 108 k-points, spin-polarised): 5.0 min on 16 vCPUs (Intel Xeon)."]}}